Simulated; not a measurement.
{"formula": "KYMgSe3", "space_group": "Cmcm", "property": "effective masses", "method": {"name": "r²SCAN+rVV10 without spin–orbit coupling or phonons, as the bare bands' conductivity masses, averaged over each edge's carriers at 300 K", "program": "The DFT code and BoltzTraP2 26.3.1", "known_error": "In our tests against HSE06 with spin–orbit coupling, r²SCAN's mean masses were 8% off for the electrons of 12 semiconductors and 13% off for the holes of nine, which were mostly too light."}, "notes": ["A carrier's mass is the harmonic mean over directions.", "The distance to the next band is the least at one k-point, among the states within 0.1 eV of the edge.", "Coordinates of k are in the reciprocal axes of the conventional cell.", "The remaining notes are on the crystal's structure and ground state.", "The gap in r²SCAN+rVV10 is typically 20 to 30% too narrow, by our tests."], "values": {"electron_mass_mₑ": 0.6, "electron_masses_by_direction_mₑ": {"along a": 0.31, "along b": 1.0, "along c": 1.3}, "electron_density_of_states_mass_mₑ": 0.73, "effective_density_of_conduction_states_at_300_K_per_cm3": 1.6e+19, "conduction_bottom_at": "zone-boundary point k = (0, 1, 0)", "distance_to_the_next_conduction_band_eV": 0.23, "hole_mass_mₑ": 1.6, "hole_masses_by_direction_mₑ": {"along b": 1.1, "along a": 1.2, "along c": 4.9}, "hole_density_of_states_mass_mₑ": 4.0, "effective_density_of_valence_states_at_300_K_per_cm3": 2e+20, "valence_top_at": "Γ", "distance_to_the_next_valence_band_eV": 0.0}, "structure": {"cell": {"a": 4.199, "b": 14.478, "c": 11.082}, "sites": [["K", "4c", 0, 0.2558, 0.25], ["Y", "4a", 0, 0, 0], ["Mg", "4c", 0, 0.537, 0.25], ["Se", "4c", 0, 0.9338, 0.25], ["Se", "8f", 0, 0.3714, 0.5576]], "relaxed_in": "r²SCAN+rVV10", "starting_structure": "a calculated one from the Alexandria database"}, "ground_state": {"method": "r²SCAN+rVV10", "program": "dft", "energy_above_hull_meV_per_atom": 67, "magnetic_order": "none"}, "run_times": {"this_property": ["r²SCAN+rVV10 single point with band energies, 6 runs (12 atoms, 24 k-points): from 14 s (bands at 42 k-points) to 32 s (bands at 320 k-points) on 16 vCPUs, summing to 2.2 min.", "BoltzTraP2, band interpolation and Boltzmann transport (12 atoms, 7 bands, 746 irreducible k-points): 19 s on 4 vCPUs (AMD EPYC).", "Together these used 36 vCPU-minutes."]}}